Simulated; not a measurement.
{"step": "cyclo[C(CH3)CH2CH2CH2CH2]* → cyclo[C(CH3)CH2CH2CH2CH]* + H*", "face": "Ir(100)", "about": "Part of a network of reactions for the thermal atomic layer deposition of Ir on itself. The slab was cut from the crystal at rev-vdW-DF2's lattice (a = 3.859 Å), and is 7.7 Å thick, with its lowest 60% of atoms held. In rev-vdW-DF2 its surface energy is 22% above that of the lowest face that was tried, (111). In rev-vdW-DF2's tests of this slab with Cl, CO and an adatom, a finer k-mesh than the energies' moved an energy of adsorption by up to 0.009 eV (0.5%), a wider cell (where the site was the same) by 0.02 eV (0.9%), and more held layers by 0.06 eV (3.3%), where the percentages are of those energies' mean size. This face is as it was cut. A real clean Ir(100) takes on a denser, nearly hexagonal top layer, which many adsorbates undo, and which wasn't calculated.", "method": "Plane-wave PAW DFT in our DFT code. rev-vdW-DF2 made the structures and vibrations, from starts that learned potentials proposed, and r²SCAN+rVV10, optB88-vdW and RPBE are single points on those structures. optB88-vdW is close kin to rev-vdW-DF2, so their agreement shows little, and RPBE has no dispersion, so it binds large fragments too weakly. A star marks what is adsorbed. Each fragment is alone in its cell on a clean face, where a film that grows is crowded and rough. Energies are electronic, with no zero-point energy unless they say so. The slab is Ir80, with its lowest 48 atoms held, in a cell of 1.19 nm² by 25 Å, with a dipole correction. Its k-mesh is 2×2 shifted for structures and 3×3 shifted for energies, which are extrapolated from a Gaussian smearing of 0.2 eV. Each energy had a search for lower electronic states. rev-vdW-DF2's also tested for a magnet, and the other methods have spin only where it found one. Wavenumbers are with the slab held still, so by the reduced mass the stretch of a bond to one of its atoms is too low, by up to about half where that atom is much the lighter. Reactants and products are each at their lowest found, and apart, from runs that aren't among those timed here. Atoms count as bonded within 1.22 times the sum of their covalent radii plus 0.1 Å, and hollows of different stacking aren't told apart.", "search": "The learned potential PET-MAD began 18 scans and 40 guesses with the bonds half made, and refined the lowest, which it also tried at 24 other places. Another learned potential climbed from 32 copies of the lowest tops. DFT tried 4 of the lowest paths, and a lower one may exist. Moves between sites and conformers are taken to be faster than the step. One calculator jumped between all these structures, which is the likely cause of any warning on its trajectory's energy.", "known_errors": ["Against 15 barriers of small molecules on Ru, Rh, Ir and NiAl, derived from measurements (three are those of functionals that match molecular beams, one of them RPBE), the mean absolute error was 0.41 eV (46% of the mean size) in rev-vdW-DF2, 0.50 (55%) in r²SCAN+rVV10, 0.35 (39%) in optB88-vdW and 0.16 (18%) in RPBE. On average rev-vdW-DF2 put the 7 from the gas 0.56 eV (77%) too low, the 5 splittings on the surface 0.29 eV (31%) too low and the 3 recombinations 0.28 eV (22%) too high. In rev-vdW-DF2, 29 differences between them of over 0.2 eV (0.87 on average) were 58% off, and 86% had the right sign. So rev-vdW-DF2 missed our pass mark (0.2 eV and 25%, with differences under 50% off and 85% right in sign). RPBE met it. Trends between faces are barely tested. No measured case had a halogen, a precursor or a large ligand, or was on Mo or a silicide.", "A random 162 steps were searched again on PET-MAD alone, about three times as hard and from another seed. In rev-vdW-DF2 its top was over 0.1 eV lower (about 14% of a typical barrier) in 24, and that much higher in 11. Only 10 of the lower ones were converged saddles that lead to the products, and those were at most 0.5 eV lower.", "As a test of the program alone, VASP made r²SCAN+rVV10 single points on the same structures for 1099 steps of smaller fragments without spin. Its barriers differed from our DFT code's by a mean 0.004 eV (0.6% of their mean size), and by at most 0.03."], "outcome": "The top is a saddle that was converged on DFT's forces, with a negative curvature along its mode. DFT relaxations from its two sides gave the structures before and after it. Those could stop at 0.05 eV/Å, so either may be a shelf and no true minimum.", "top_above_the_reactants_eV": {"rev-vdW-DF2": 0.23, "r²SCAN+rVV10": 0.21, "optB88-vdW": 0.31, "RPBE": 0.3, "range": "0.10 eV, 38% of their mean size (0.10 eV without RPBE)"}, "reaction_energy_eV": {"rev-vdW-DF2": -0.74, "r²SCAN+rVV10": -0.85, "optB88-vdW": -0.65, "RPBE": -0.53, "range": "0.32 eV, 46% of their mean size (0.20 eV without RPBE)", "signs": "agree"}, "rates": {"about": "By transition-state theory, at kT/h over the highest in free energy of the top and the two sides, with no tunnelling, diffusion or count of equivalent paths. Where two fragments meet, a constant is per site, and is to be multiplied by both coverages. The adsorbate's atoms vibrate harmonically on a rigid slab, with imaginary modes and those under 50 cm⁻¹ raised to that, which understates the entropy of what is loosely bound.", "°C": [200, 300, 400], "forward": {"rev-vdW-DF2_zero_point_change_to_the_top_eV": -0.09, "rev-vdW-DF2_prefactor_over_the_top_at_300_°C_per_s": "3.7e+12", "log10_rate_constant_per_s": {"rev-vdW-DF2": [11.0, 11.3, 11.6], "r²SCAN+rVV10": [11.3, 11.6, 11.8], "optB88-vdW": [10.2, 10.6, 11.0], "RPBE": [10.2, 10.7, 11.0], "range": [1.1, 1.0, 0.8], "range_without_RPBE": [1.1, 1.0, 0.8]}}, "backward": {"rev-vdW-DF2_zero_point_change_to_the_top_eV": 0.04, "rev-vdW-DF2_prefactor_over_the_top_at_300_°C_per_s": "1.6e+13", "log10_rate_constant_per_s": {"rev-vdW-DF2": [2.3, 4.2, 5.6], "r²SCAN+rVV10": [1.4, 3.5, 5.0], "optB88-vdW": [2.4, 4.3, 5.7], "RPBE": [3.8, 5.5, 6.7], "range": [2.4, 2.0, 1.7], "range_without_RPBE": [1.0, 0.8, 0.7]}}}, "in_rev-vdW-DF2": {"apart": {"cyclo[C(CH3)CH2CH2CH2CH2]*": "C to 1 Ir; H to 1 Ir (×2)", "cyclo[C(CH3)CH2CH2CH2CH]*": "C to 1 Ir (×2)", "H*": "H to 2 Ir"}, "along_the_path": {"before": {"eV_against_the_top_on_the_structures_mesh": -0.23, "parting_C6–H7_Å": 1.15, "bonded": "C to 1 Ir; H to 1 Ir (×2)"}, "top": {"eV_against_the_top_on_the_structures_mesh": 0.0, "parting_C6–H7_Å": 1.46, "bonded": "C to 1 Ir (×2); H to 1 Ir"}, "after": {"eV_against_the_top_on_the_structures_mesh": -0.59, "parting_C6–H7_Å": 2.44, "bonded": "C to 1 Ir (×2); H to 2 Ir"}}, "at_the_top": {"bonds_to_the_slab_Å": {"C5–Ir(s)": [2.14], "C6–Ir(s)": [2.35], "H7–Ir(s)": [1.7]}, "own_bonds_Å": {"C1–C5": 1.53, "C5–C6": 1.52, "C6–C9": 1.56, "C9–C12": 1.54, "C5–C15": 1.53, "C12–C15": 1.53}, "bader_charge_e": 0.02, "bader_charges_e": {"C1": 0.01, "C5": -0.08, "C6": -0.12, "C9": 0.03, "C12": 0.04, "C15": 0.02}, "work_function_eV": {"clean": 5.81, "with_it": 4.8}, "d_band_centre_of_the_bonded_atoms_when_clean_eV": -2.02, "largest_move_of_a_slab_atom_Å": 0.09, "wavenumbers_cm-1": "794i 62 74 96 155 218 226 252 276 298 394 450 583 615 694 778 799 849 871 889 934 966 988 1010 1029 1042 1135 1142 1164 1185 1228 1245 1277 1284 1334 1344 1405 1416 1429 1443 1786 2452 2864 2919 2932 2947 2986 2999 3002 3005 3008", "structure_Å": "C1 0.00 0.00 2.89; H2 0.04 -0.25 3.97; H3 -0.96 -0.40 2.50; H4 -0.02 1.09 2.79; C5 1.20 -0.61 2.16; C6 1.22 -2.12 2.30; H7 2.17 -2.69 1.35; H8 0.24 -2.57 2.48; C9 2.25 -2.49 3.41; H10 3.10 -3.09 3.03; H11 1.76 -3.10 4.19; C12 2.75 -1.13 3.95; H13 2.16 -0.81 4.82; H14 3.81 -1.17 4.26; C15 2.52 -0.15 2.79; H16 2.52 0.91 3.07; H17 3.39 -0.28 2.07; Ir(s) 1.07 -0.15 0.07; Ir(s) 1.05 -2.89 0.09"}}, "run_times": ["a search for a fragment's poses with the learned potential PET-MAD (97 atoms): 701 s on 16 vCPUs (AMD EPYC).", "a search for a step's saddles with the learned potential PET-MAD (97 atoms): 911 s on 16 vCPUs (AMD EPYC).", "rev-vdW-DF2 search for a saddle and its ends in our DFT code, with the learned potential PET-MAD choosing the steps, 2 runs (97 atoms): 685 to 1,041 s each on 16 vCPUs (AMD EPYC, Intel Xeon).", "rev-vdW-DF2 relaxation of a slab in our DFT code (80 atoms): 58 s on 16 vCPUs (Intel Xeon).", "rev-vdW-DF2 single point on a slab in our DFT code, with a search for lower electronic states, 3 runs (80 to 97 atoms): 29 to 641 s each on 16 vCPUs (AMD EPYC).", "r²SCAN+rVV10 single point on a slab in our DFT code, with a search for lower electronic states, 2 runs (80 to 97 atoms): 193 to 387 s each on 16 vCPUs (AMD EPYC, Intel Xeon).", "optB88-vdW single point on a slab in our DFT code, with a search for lower electronic states, 2 runs (80 to 97 atoms): 49 to 210 s each on 16 vCPUs (AMD EPYC, Intel Xeon).", "RPBE single point on a slab in our DFT code, with a search for lower electronic states, 2 runs (80 to 97 atoms): 56 to 117 s each on 16 vCPUs (AMD EPYC, Intel Xeon).", "searches for saddles and their ends with a learned potential, and not DFT (97 atoms): 24 s on one shared H100.", "rev-vdW-DF2 force constants of an adsorbate by finite differences in our DFT code, 3 runs (97 atoms): 794 to 1,255 s each on 16 vCPUs (AMD EPYC, Intel Xeon)."]}